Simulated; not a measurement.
{"formula": "SrCaZnP2", "space_group": "Cmc2_1", "property": "point defect", "of": {"defect": "O on P's site", "site": ["P", "4a", 0, 0.4235, 0.7988]}, "method": {"name": "r²SCAN supercell at one k-point, searched from several starting structures in PBEsol, corrected for its size, and set against HSE06's band edges", "program": "VASP 6.6.1, with our DFT code for the band edges and the permittivity, and pydefect 0.10.1 for the correction"}, "notes": ["Charges from +1 to −1 were calculated, in a supercell of 50 atoms whose images lie 11.0 Å apart. There, at one mean-value k-point, away from Γ, VASP relaxed twelve defect structures with PBEsol, and then, with r²SCAN, the best at each charge that the defect held. A relaxation stops, often at its first step in the second functional, once it is predicted to gain under 4 meV more in the first or 8 meV in the second, and that gain is counted. One that runs out of steps may have up to 50 meV left. The size correction (after Kumagai and Oba) uses a static permittivity of 15.1 to 17.3 by axis. Of two sites it is on the one that is lowest at a charge of +1, by 0.44 eV in PBEsol. Its other charges were started only there, and on another site its levels may differ.", "O₂ is taken as no richer than at 1000 K and 1 bar, and all else is at 0 K.", "Only the nearest neighbours are listed, so longer bonds may be left out."], "caution": "Some of these results are doubtful; see the notes after them.", "structure": {"cell": {"a": 4.075, "b": 16.369, "c": 7.348}, "sites": [["Sr", "4a", 0, 0.0315, 0], ["Ca", "4a", 0, 0.2065, 0.33], ["Zn", "4a", 0, 0.3789, 0.1061], ["P", "4a", 0, 0.171, 0.7285], ["P", "4a", 0, 0.4235, 0.7988]], "relaxed_in": "r²SCAN", "starting_structure": "a calculated one, made by putting other elements into a structure from the Materials Project or the Crystallography Open Database and relaxing it with the learned potential PET-OMat"}, "values": {"host_band_gap_eV": 1.0, "stable_charges": [1, 0], "further_charges_may_be_stable": true, "transition_levels": [{"charges": "+1/0", "above_valence_band_eV": null, "below_conduction_band_eV": null}], "formation_energy_with_fermi_level_at_valence_band_top_eV": {"+1": 1.24, "0": null, "-1": 3.18}, "formation_energy_with_fermi_level_in_mid_gap_eV": 1.74, "growth_for_these_energies": {"favours_the_defect": "most", "chemical_potentials_from_elements_at_0_K_eV": {"O": -4.82, "P": -1.22}, "in_equilibrium_with": ["the phases into which the crystal would decompose, in its place", "solid Ca₂ZnP₂ (structure by analogy)", "solid Sr₂ZnP₂ from Alexandria", "solid CaO from the Materials Project", "solid Sr₄Zn₅₁ from the Materials Project", "solid SrZn₂P₂ from the Materials Project"]}, "unpaired_electrons": {"+1": 0, "0": 1}}, "ground_state": {"method": "r²SCAN", "program": "our DFT code", "energy_above_hull_meV_per_atom": 62, "magnetic_order": "none"}, "notes_on_the_results": {"notes": ["Aligned by the mean electrostatic potential, HSE06's valence-band top lies 0.29 eV below r²SCAN's, and its conduction-band bottom 0.11 eV above r²SCAN's, whose gap is 0.61 eV with the supercell's settings. Unless it is said below, a deep level stays put while those edges move, so its depth changes by that edge's shift.", "It isn't known whether the defect can turn negative.", "At a charge of +1, it has 1 Zn at 2.10 Å and 4 Sr at 2.58 to 2.61 Å, where P had 1 Zn at 2.37 Å, 2 Ca at 2.95 Å and 4 Sr at 3.08 Å (of which 2 Ca are now 4.23 to 4.27 Å away and 1 Zn is now 3.87 Å away), and lies 1.3 Å off the site, and one Zn atom has moved 1.0 Å away from the defect's site. At a charge of 0 the defect has the localised electron. 31% of its orbital is on one Zn, with 23% in all on two P and 7% on one O nearby. The Zn's 3 bonds to P, of 2.32 to 2.54 Å, lengthen by between 0.01 and 0.89 Å. The Zn moves 0.88 Å relative to those neighbours.", "At a charge of −1 it or the atoms near it can rearrange, but the best such structure that was found misses being stable by 0.04 eV where it comes nearest: it has 1 Zn at 2.01 Å and 4 Sr at 2.52 to 2.59 Å, where P had 1 Zn at 2.37 Å, 2 Ca at 2.95 Å and 4 Sr at 3.08 Å (of which 2 Ca are now 4.29 to 4.37 Å away and 1 Zn is now 3.53 Å away), and lies 1.5 Å off the site.", "These energies put the crystal 29 meV per atom above its competing phases of other formulas, which is within the functional's error, so it is taken as level with them, which narrows the chemical potentials' range or fixes them.", "These further numbers aren't settled. The distortion that traps the electron costs 0.76 eV, so that its light would peak at 0.14 eV.", "At a charge of 0 the electron is loosely trapped. In our tests such ones came out up to 1.1 eV deeper than in HSE06, so that charge's energy and levels aren't settled.", "These numbers aren't settled, and are only for information. With the Fermi level at the valence-band top, the formation energy came out at 2.14 eV at a charge of 0. A localised carrier's energy is from an orbital of the distorted cell without it, and moves with its band edge from r²SCAN to HSE06. Counted from the valence-band top, the runs put the level (+1/0) at 0.90 eV.", "The remaining notes are on the crystal's structure and ground state.", "The crystal lies 62 meV per atom above another structure of this formula, one from OQMD in space group Cmc2_1 too but with its atoms arranged differently.", "At its size, the gap in r²SCAN is typically 20 to 40% too narrow, by our tests, and can be under half the real one."], "on_the_method": {"known_error": "Twenty donors' levels were 0.15 eV from measured ones on average, but the seven deeper than 0.1 eV were 0.4 off and the worst 1.4; formation energies were 0.5 eV off for Schottky and Frenkel pairs, nearly all in halides, and a like calculation of neutral oxygen vacancies was 0.8 eV off."}}, "run_times": {"this_property": ["Our DFT code, r²SCAN single point (10 atoms, 48 k-points): 10 s on 4 vCPUs (AMD EPYC).", "Our DFT code, HSE06 single point with band energies (10 atoms, 80 k-points, bands at 2 k-points): 1.7 min on 16 vCPUs (AMD EPYC).", "Our DFT code, r²SCAN single point with band energies (10 atoms, 80 k-points, bands at 4 k-points): 14 s on 4 vCPUs (AMD EPYC).", "Our DFT code, r²SCAN DFPT Γ-point phonons, permittivity and Born charges with their ground state (10 atoms, 120 k-points, 630-point k-mesh for the density and further k-points of its own for the field's response): 1.8 min on 16 vCPUs (AMD EPYC).", "pydefect, finite-size charge corrections, 13 runs: 2 to 3 s each on 4 vCPUs (AMD EPYC), summing to 31 s.", "Its runs, timed or not, include those on the perfect crystal, and any on an element, but not those behind its hull of competing phases."]}}